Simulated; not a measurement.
{"formula": "Ba2OIF", "space_group": "Cmme", "property": "refractive index and optical absorption", "method": {"name": "r²SCAN+rVV10 by independent particles, moved to HSE06's gap, without excitons, local fields, phonons or spin–orbit coupling", "program": "dft", "known_error": "In our tests on 54 crystals with direct gaps over 1.2 eV, it missed the refractive index measured below the gap by 3% on average, while Abbe numbers were about a quarter too high, and absorption near the edge was often only half the measured."}, "notes": ["If p, d or f levels of I form a band edge, spin–orbit coupling mixes them, which can shrink the spread between polarisations.", "The remaining notes are on the crystal's structure and ground state.", "The gap in r²SCAN+rVV10 is typically 20 to 30% too narrow, by our tests."], "caution": "Some of these results are doubtful; see the notes after them.", "values": {"refractive_index_at_long_wavelengths": 1.86, "electronic_permittivity": 3.47, "refractive_index_at_589_nm": 1.9, "refractive_index_at_589_nm_by_polarisation": {"along a": 1.93, "along b": 1.87, "along c": 1.91}, "birefringence_at_long_wavelengths": 0.047, "birefringence_at_589_nm": 0.053, "abbe_number": 30, "onset_of_direct_absorption_at_1_per_μm_eV": 4.79, "onset_above_band_gap_eV": 0.06, "onset_of_direct_absorption_at_10_per_μm_eV": 5.49, "direct_absorption_at_589_nm_per_μm": 0, "efficiency_of_an_ideal_solar_cell_0.5_μm_thick_by_direct_absorption_percent": 0.0}, "structure": {"cell": {"a": 6.297, "b": 14.057, "c": 6.308}, "sites": [["Ba", "8m", 0, 0.0895, 0.2281], ["O", "4a", 0.25, 0, 0], ["I", "4g", 0, 0.25, 0.7464], ["F", "4b", 0.25, 0, 0.5]], "relaxed_in": "r²SCAN+rVV10", "starting_structure": "a calculated one, made by putting other elements into a structure from the Materials Project or the Crystallography Open Database and relaxing it with the learned potential PET-OMat"}, "ground_state": {"method": "r²SCAN+rVV10", "program": "dft", "energy_above_hull_meV_per_atom": 0, "magnetic_order": "none"}, "notes_on_the_results": {"notes": ["Every transition is moved up by 0.71 eV, which makes the least direct gap 4.73 eV, as in HSE06. That is also its band gap.", "The transition across r²SCAN+rVV10's least direct gap, at Γ, is allowed: its Kane energy 2|p|²/m is 1.21 eV, as a mean over polarisations (3.6 along a, 0.00 along b and 0.00 along c).", "Some polarisation reaches 1 per μm at 4.74 eV, and at 5.18 eV all of them do, a spread of 0.44 eV. By axis, it is first reached at 4.74 eV along a, 5.18 eV along b and 4.97 eV along c.", "Up to 12 eV, the mean ε₂, smoothed by 0.1 eV, has peaks of 5.5 at 6.8 eV, 6.9 at 8.7 eV and 3.2 at 9.8 eV.", "Spin–orbit coupling, which is left out, narrows the least direct gap by 0.07 eV, and may move the onsets by as much.", "The onsets share the error of HSE06's gap. In our tests on crystals other than halides to which it gave 4 to 6 eV, HSE06 missed 14 measured band gaps by 0.4 eV on average, nearly always too narrow, and 28 edges of absorption by as much, either way."]}, "run_times": {"this_property": ["HSE06 single point with band energies (10 atoms, 3×3×3 k-mesh, bands at 6 k-points): 15 s on 16 vCPUs (AMD EPYC).", "r²SCAN+rVV10 single point with independent-particle optics (10 atoms, 72 k-points, 120 bands, k·p interpolation between the k-points): 51 s on 4 vCPUs (AMD EPYC).", "r²SCAN+rVV10 single point with independent-particle optics (10 atoms, 72 k-points, 1 k-point for the optics, 45 empty bands): 28 s on 4 vCPUs (AMD EPYC).", "Together these used 9.3 vCPU-minutes."]}}